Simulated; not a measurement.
{"formula": "Ca7SeBr12", "space_group": "R-3", "property": "spin–orbit splittings at the band edges", "method": {"name": "r²SCAN with spin–orbit coupling", "program": "dft", "known_error": "In our tests on 11 semiconductors with no atom heavier than tellurium, r²SCAN's split-off energies were typically 5% under the measured ones (in Carrier and Wei, arXiv:cond-mat/0403409), while its gaps are usually too narrow, and its spin splittings have had only one test against measurement (Sakano et al., arXiv:1205.3005)."}, "notes": ["The bands, and so the gap, were made self-consistent with spin–orbit coupling, with no atom moved.", "The crystal has an inversion, which with time reversal keeps every level twofold, so no band's spins are split.", "Coordinates of k are in the reciprocal axes of the conventional cell.", "The remaining notes are on the crystal's structure and ground state.", "The gap of a halide in r²SCAN+rVV10 is typically 25 to 35% too narrow, by our tests."], "values": {"r²SCAN_gap_without_the_coupling_eV": 4.64, "r²SCAN_gap_with_the_coupling_eV": 4.5, "valence_top_at": "Γ", "conduction_bottom_at": "zone-boundary point k = (0.5, 0.5, 0)", "valence_spin_splitting_meV": 0, "valence_spin_splitting_coefficient_α_eV_Å": 0, "conduction_spin_splitting_meV": 0, "conduction_spin_splitting_coefficient_α_eV_Å": 0}, "structure": {"cell": {"a": 14.854, "c": 10.212}, "sites": [["Ca", "3a", 0, 0, 0], ["Ca", "18f", 0.0453, 0.1812, 0.3314], ["Se", "3b", 0, 0, 0.5], ["Br", "18f", 0.0284, 0.5864, 0.1606], ["Br", "18f", 0.0452, 0.1731, 0.8308]], "relaxed_in": "r²SCAN+rVV10", "starting_structure": "a calculated one from the Alexandria database"}, "ground_state": {"method": "r²SCAN+rVV10", "program": "dft", "energy_above_hull_meV_per_atom": 20, "magnetic_order": "none"}, "notes_on_the_results": {"notes": ["Without the coupling, the valence edge at Γ has three levels within 23 meV. With it, the second pair of levels there lies 18 meV lower than the first, and the third 380 meV lower. The closest fit to one threefold level has a split-off energy of 370 meV. That doesn't count as a value, since without the coupling another level lies 380 meV lower, and the coupling here may be strong enough to mingle the two.", "Without the coupling, the conduction edge isn't a threefold level that lies clear of the other bands, so it gets no split-off energy."]}, "run_times": {"this_property": ["r²SCAN single point (20 atoms, 3×3×3 k-mesh): 14 s on 4 vCPUs (Intel Xeon).", "r²SCAN single point (20 atoms, 4×4×4 k-mesh): 10 s on 16 vCPUs (Intel Xeon).", "r²SCAN single point with band energies, 2 runs (20 atoms, 3×3×3 k-mesh): 14 s (bands at 32 k-points) and 17 s (bands at 39 k-points) on 16 vCPUs (Intel Xeon).", "r²SCAN+SOC single point with band energies (20 atoms, 3×3×3 k-mesh, with a search for the band edges over many further k-points): 27 s on 16 vCPUs (Intel Xeon).", "Together these used 19 vCPU-minutes."]}}